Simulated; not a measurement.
{"formula": "Sr4SbAsO", "space_group": "I4mm", "property": "relaxed structure and formation energy", "method": {"name": "r²SCAN+rVV10", "program": "dft", "known_error": "On compounds with a large volume per atom in our tests, it missed measured formation enthalpies by 0.06 eV per atom and volumes by 1.7% on average. Its competing phases and elements may have used one too. Put on one zero, their energies agreed within 0.13 meV per atom in nine of ten, but about one magnetic run in fifty ended in another state."}, "notes": ["A learned potential took the relaxation's first steps, and DFT finished it. No distortion of lower symmetry was looked for, except any that an order of spins or orbitals brings, so the crystal may be unstable against one.", "The values with spin–orbit coupling rest on a further run, with no atom moved. All the others leave it out.", "The hull is built from a list of measured and predicted phases of these elements, in the same method. Most of those were relaxed by a learned potential and then loosely by DFT, which in a few left the potential's cell as it was.", "A label such as Sr1 counts that element's sites, in the structure's order.", "Our list of phases has no other structure of this formula, so none was compared.", "The gap in r²SCAN+rVV10 is typically 20 to 30% too narrow, by our tests.", "With spin–orbit coupling a gap in r²SCAN+rVV10 is usually too narrow, so it needn't be nearer the real one than the gap without."], "structure": {"cell": {"a": 4.871, "c": 17.063}, "sites": [["Sr", "2a", 0, 0, 0], ["Sr", "2a", 0, 0, 0.3498], ["Sr", "4b", 0, 0.5, 0.1608], ["Sb", "2a", 0, 0, 0.8039], ["As", "2a", 0, 0, 0.5317], ["O", "2a", 0, 0, 0.1465]], "relaxed_in": "r²SCAN+rVV10", "before_relaxation": {"source": "a calculated one, made by putting other elements into a structure from the Materials Project or the Crystallography Open Database and relaxing it with the learned potential PET-OMat", "space_group": "I4mm", "cell": {"a": 4.928, "c": 17.209}, "sites": [["Sr", "2a", 0, 0, 0], ["Sr", "2a", 0, 0, 0.3516], ["Sr", "4b", 0, 0.5, 0.1611], ["Sb", "2a", 0, 0, 0.8043], ["As", "2a", 0, 0, 0.5323], ["O", "2a", 0, 0, 0.1454]]}}, "values": {"formation_energy_eV_per_atom": -1.865, "energy_above_hull_meV_per_atom": 0, "cohesive_energy_eV_per_atom": 4.22, "band_gap_eV": 1.47, "gap_is_direct": false, "least_direct_gap_eV": 1.51, "density_g_per_cm3": 4.62, "volume_Å3_per_atom": 28.92, "magnetic_order": "none", "formation_energy_with_spin_orbit_eV_per_atom": -1.865, "band_gap_with_spin_orbit_eV": 1.34, "least_direct_gap_with_spin_orbit_eV": 1.37, "dimensions_of_bonding": 3, "is_polar": true, "nearest_neighbours_Å": {"Sr–O": 2.45, "Sr–As": 3.11, "Sr–Sb": 3.35}, "neighbours": {"Sr1": "1 O at 2.50 Å, 1 Sb at 3.35 Å and 4 As at 3.49 Å", "Sr2": "1 As at 3.11 Å, 1 O at 3.47 Å and 4 Sb at 3.53 Å", "Sr3": "2 O at 2.45 Å (169° apart), 2 As at 3.28 Å, 4 Sr at 3.44 Å and 2 Sb at 3.45 Å", "Sb": "9 Sr (1 at 3.35, 4 at 3.45 and 4 at 3.53 Å)", "As": "9 Sr (1 at 3.11, 4 at 3.28 and 4 at 3.49 Å)", "O": "6 Sr (4 at 2.45, 1 at 2.50 and 1 at 3.47 Å) [OSr₅ square pyramid]"}, "lowest_mixture_of_other_formulas": [{"formula": "Sr4As2O", "space_group": "I4/mmm", "share_of_atoms": 0.5, "formation_energy_eV_per_atom": -1.882, "structure_is_from": "the Materials Project"}, {"formula": "Sr4Sb2O", "space_group": "I4/mmm", "share_of_atoms": 0.5, "formation_energy_eV_per_atom": -1.845, "structure_is_from": "the Materials Project"}], "energy_above_that_mixture_meV_per_atom": -1}, "notes_on_the_results": {"notes": ["Through its 4 As and 1 O, Sr1 shares faces with 4 Sr, edges with 4 Sr, and corners with 17 Sr (Sr–As/O–Sr 81 to 180°). Through its 1 As and 1 O, Sr2 shares corners with 13 Sr (Sr–O/As–Sr 81 to 180°). Through its 2 As and 2 O, Sr3 shares faces with 2 Sr, edges with 4 Sr, and corners with 12 Sr (Sr–O/As–Sr 84 to 169°). That count leaves out Sb.", "The formation energy is relative to fcc Sr (ferromagnetic in r²SCAN+rVV10, unlike the real metal; the moments lower that metal by about 8 meV per Sr atom), rhombohedral Sb, grey As and O₂ molecules.", "The relaxed crystal is itself among the listed phases, one from Alexandria.", "No moments survive from a start with parallel spins.", "The band gap is indirect, from Γ to the zone-boundary point k = (0, 0, 1). The least direct gap lies at the zone-boundary point k = (0, 0, 1). Here k is in the reciprocal axes of the conventional cell."]}, "run_times": {"relaxation_and_ground_state": ["r²SCAN+rVV10 single point, 3 runs (7 atoms): from 4 s (32 k-points) to 12 s (243 k-points) on 4 vCPUs, summing to 27 s.", "r²SCAN+rVV10 relaxation (7 atoms, 75 k-points, 5 steps): 13 s on 4 vCPUs (AMD EPYC 9R45).", "r²SCAN+rVV10 single point with band energies, 6 runs (7 atoms, 75 k-points): from 5 s to 13 s (both of those: bands at 6 k-points) on 4 vCPUs, summing to 55 s.", "r²SCAN+rVV10+SOC single point with band energies (7 atoms, 32 k-points, bands at 8 k-points): 13 s on 4 vCPUs (Intel Xeon 6975P-C).", "r²SCAN+rVV10+SOC single point with band energies (7 atoms, 32 k-points, with a search for the band edges over many further k-points): 11 s on 16 vCPUs (Intel Xeon).", "Together these used 10 vCPU-minutes."]}}